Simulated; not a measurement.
{"formula": "CaPtSi3", "space_group": "I4mm", "property": "Seebeck coefficient against doping and temperature", "of": {"carriers": "electrons"}, "method": {"name": "Boltzmann equation at a constant relaxation time, on HSE06's bands with spin–orbit coupling, as our own script fitted them to its levels and r²SCAN's", "program": "The DFT code and BoltzTraP2 26.3.1", "known_error": "In our tests on five undoped semimetals at 300 K, it had the wrong sign in two, and missed the measured coefficients by 8 to 79 μV/K, while it gave another, Fe₂VAl, a false gap of about 1 eV. In later tests with the DFT code on ScAs and WSi₂, whose bands overlap by over 1 eV, it had the right signs, and missed their small coefficients by up to 7 μV/K. Our only test on a doped crystal whose bands overlap by over 0.1 eV in r²SCAN was Cu₃SbSe₄, which is really a semiconductor, and there it missed measured coefficients by up to 370 μV/K."}, "notes": ["Each mass is that of one parabolic band with as many electrons and the same conductivity or Seebeck coefficient. Those are of the electrons alone, and count the undoped crystal's own among them.", "The values without an axis are for grains of all orientations side by side.", "While one sign of carrier conducts, the coefficient depends on how the relaxation time changes with energy, and not on its length. The second set of values has scattering in proportion to the density of states, which in doped crystals missed measurements by more, nearly always falling short, and sometimes had the wrong sign. Among undoped semimetals it had the measured sign in CoSi, NbP, NbAs, TaAs and ScAs, but on r²SCAN's bands not in Fe₂VAl.", "Doping only moves the Fermi level in the static crystal's bands, which is crude at 10²¹ per cm³. Phonon drag and polarons are left out, and whether the crystal can be so doped or so heated isn't calculated."], "caution": "Some of these results are doubtful; see the notes after them.", "values": {"seebeck_coefficient_microvolt_per_K": null}, "structure": {"cell": {"a": 4.224, "c": 9.851}, "sites": [["Ca", "2a", 0, 0, 0], ["Pt", "2a", 0, 0, 0.358], ["Si", "2a", 0, 0, 0.5994], ["Si", "4b", 0, 0.5, 0.2407]], "relaxed_in": "r²SCAN", "starting_structure": "a calculated one from the Materials Project"}, "ground_state": {"method": "r²SCAN", "program": "dft", "energy_above_hull_meV_per_atom": 12, "magnetic_order": "none"}, "notes_on_the_results": {"notes": ["The fit to HSE06's levels misses by more than our check allows. The interpolation misses further points by about 15 meV, which is more than our check allows. So the figures are only a guide, and aren't counted as this crystal's values.", "The bands are r²SCAN's, corrected by a fit to HSE06's own levels at 100 k-points. Near the edges the fit misses a point that is left out of it by about 37 meV, on average.", "The bands have an overlap of 2.70 eV, against an overlap of 2.45 eV in r²SCAN with spin–orbit coupling. A narrow gap or an overlap can change much with the method, and these results with it.", "Within 0.3 eV of their bottom, the conduction bands have minima at a point near k = (0.31, 0.06, 0) (8 valleys, with one spin). Here k is in the reciprocal axes of the conventional cell. Valleys with a barrier of under 15 meV between them count as one. Where the coupling parts the spins, a valley that is named for a point may lie beside it.", "BoltzTraP2 interpolated the bands from 838 k-points that symmetry leaves distinct, and misses further points in and around the overlap by about 15 meV.", "If the real crystal has a gap, even HSE06 may leave it too narrow or closed, since the structure was relaxed without one, which can move the bonds that set it.", "The undoped crystal's own electrons and holes change the coefficient by 10 μV/K or more up to 10²¹ per cm³ at 300 K, up to 10²¹ at 600 K and up to 10²¹ at 900 K, and the second set's often at heavier doping and lower temperature too. Those values hang on the overlap, and on giving electrons and holes the same relaxation time.", "The undoped values hang on the overlap, and the coefficient above all on the assumption that electrons and holes have the same relaxation time.", "The highest power factor is sought among the dopings of 10¹⁷ to 10²¹ per cm³ that give the coefficient the carriers' own sign, and leave the Fermi level within 0.5 eV of the overlap. At 600 and 900 K it is still rising at one of those limits. At 300, 600 and 900 K its coefficient is under 100 μV/K in size, so the carriers' own conduction of heat would leave a poor thermoelectric."]}, "run_times": {"this_property": ["r²SCAN+SOC single point with band energies, 9 runs (5 atoms, 600 k-points): from 11 s (bands at 12 k-points) to 37 s (bands at 263 k-points) on 16 vCPUs (AMD EPYC), summing to 2.7 min.", "r²SCAN+SOC single point with band energies (5 atoms, 600 k-points, bands at 7 k-points): 19 s on 4 vCPUs (AMD EPYC).", "Gaussian-process model of a hybrid's correction to the bands, 5 runs: 1 to 2 s each on 4 vCPUs (AMD EPYC), summing to 8 s.", "HSE06+SOC single point with band energies, 4 runs (5 atoms, 75 k-points, light settings): from 3.0 min (bands at 20 k-points) to 4.5 min (bands at 28 k-points) on 16 vCPUs (AMD EPYC), summing to 15 min.", "BoltzTraP2, band interpolation and Boltzmann transport (5 atoms, 14 bands, 838 irreducible k-points): 56 s on 4 vCPUs (AMD EPYC).", "BoltzTraP2, band interpolation and search for valleys (5 atoms, 14 bands, 838 irreducible k-points): 45 s on 4 vCPUs (AMD EPYC).", "Together these used 4.7 vCPU-hours."]}}